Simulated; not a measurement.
{"step": "CH2N* → HCN* + H*", "face": "Ni(111)", "about": "Part of a network of reactions for the thermal atomic layer deposition of Ni on itself. The slab was cut from the crystal at rev-vdW-DF2's lattice (a = 3.497 Å), and is 6.1 Å thick, with its lowest 50% of atoms held. It's a magnet in rev-vdW-DF2, with up to 0.7 μB on an atom, and the learned potentials that proposed its structures take no spin. In rev-vdW-DF2's tests of this slab with Cl, CO and an adatom, a finer k-mesh than the energies' moved an energy of adsorption by up to 0.01 eV (0.8%), a wider cell (where the site was the same) by 0.007 eV (0.4%), and more held layers by 0.01 eV (0.6%), where the percentages are of those energies' mean size. r²SCAN+rVV10 makes the clean slab a stronger magnet than rev-vdW-DF2 does (0.81 μB an atom against 0.65), and can stand apart on it: counted from CH₄ and H₂, it puts a C atom 0.48 eV higher, against at most 0.13 on the pure metals without spin.", "method": "Plane-wave PAW DFT in our DFT code. rev-vdW-DF2 made the structures and vibrations, from starts that learned potentials proposed, and r²SCAN+rVV10, optB88-vdW and RPBE are single points on those structures. optB88-vdW is close kin to rev-vdW-DF2, so their agreement shows little, and RPBE has no dispersion, so it binds large fragments too weakly. A star marks what is adsorbed. Each fragment is alone in its cell on a clean face, where a film that grows is crowded and rough. Energies are electronic, with no zero-point energy unless they say so. The slab is Ni64, with its lowest 32 atoms held, in a cell of 0.85 nm² by 22.5 Å, with a dipole correction. Its k-mesh is 2×2 shifted for structures and 3×3 shifted for energies, which are extrapolated from a Gaussian smearing of 0.2 eV. Each energy had a search for lower electronic states. rev-vdW-DF2's also tested for a magnet, and the other methods have spin only where it found one. Wavenumbers are with the slab held still, so by the reduced mass the stretch of a bond to one of its atoms is too low, by up to about half where that atom is much the lighter. Reactants and products are each at their lowest found, and apart, from runs that aren't among those timed here. Atoms count as bonded within 1.22 times the sum of their covalent radii plus 0.1 Å, and hollows of different stacking aren't told apart.", "search": "The learned potential PET-MAD began 18 scans and 40 guesses with the bonds half made, and refined the lowest, which it also tried at 24 other places. Another learned potential climbed from 32 copies of the lowest tops. DFT tried 2 of the lowest paths, and a lower one may exist. Moves between sites and conformers are taken to be faster than the step. One calculator jumped between all these structures, which is the likely cause of any warning on its trajectory's energy.", "known_errors": ["Against 15 barriers of small molecules on Ru, Rh, Ir and NiAl, derived from measurements (three are those of functionals that match molecular beams, one of them RPBE), the mean absolute error was 0.41 eV (46% of the mean size) in rev-vdW-DF2, 0.50 (55%) in r²SCAN+rVV10, 0.35 (39%) in optB88-vdW and 0.16 (18%) in RPBE. On average rev-vdW-DF2 put the 7 from the gas 0.56 eV (77%) too low, the 5 splittings on the surface 0.29 eV (31%) too low and the 3 recombinations 0.28 eV (22%) too high. In rev-vdW-DF2, 29 differences between them of over 0.2 eV (0.87 on average) were 58% off, and 86% had the right sign. So rev-vdW-DF2 missed our pass mark (0.2 eV and 25%, with differences under 50% off and 85% right in sign). RPBE met it. Trends between faces are barely tested. No measured case had a halogen, a precursor or a large ligand, or was on Mo or a silicide.", "A random 162 steps were searched again on PET-MAD alone, about three times as hard and from another seed. In rev-vdW-DF2 its top was over 0.1 eV lower (about 14% of a typical barrier) in 24, and that much higher in 11. Only 10 of the lower ones were converged saddles that lead to the products, and those were at most 0.5 eV lower.", "As a test of the program alone, VASP made r²SCAN+rVV10 single points on the same structures for 1099 steps of smaller fragments without spin. Its barriers differed from our DFT code's by a mean 0.004 eV (0.6% of their mean size), and by at most 0.03."], "outcome": "The top is a saddle that was converged on DFT's forces, with a negative curvature along its mode. DFT relaxations from its two sides gave the structures before and after it. Those could stop at 0.05 eV/Å, so either may be a shelf and no true minimum.", "top_above_the_reactants_eV": {"rev-vdW-DF2": 0.87, "r²SCAN+rVV10": 0.87, "optB88-vdW": 0.98, "RPBE": 0.99, "range": "0.12 eV, 13% of their mean size (0.11 eV without RPBE)"}, "reaction_energy_eV": {"rev-vdW-DF2": -0.11, "r²SCAN+rVV10": -0.13, "optB88-vdW": -0.01, "RPBE": 0.04, "range": "0.17 eV, of values near zero (0.12 eV without RPBE)", "signs": "differ, but only by RPBE's"}, "rates": {"about": "By transition-state theory, at kT/h over the highest in free energy of the top and the two sides, with no tunnelling, diffusion or count of equivalent paths. Where two fragments meet, a constant is per site, and is to be multiplied by both coverages. The adsorbate's atoms vibrate harmonically on a rigid slab, with imaginary modes and those under 50 cm⁻¹ raised to that, which understates the entropy of what is loosely bound.", "°C": [200, 300, 400], "forward": {"rev-vdW-DF2_zero_point_change_to_the_top_eV": -0.18, "rev-vdW-DF2_prefactor_over_the_top_at_300_°C_per_s": "1.0e+13", "log10_rate_constant_per_s": {"rev-vdW-DF2": [5.6, 7.0, 7.9], "r²SCAN+rVV10": [5.7, 7.0, 8.0], "optB88-vdW": [4.5, 6.0, 7.1], "RPBE": [4.4, 5.9, 7.1], "range": [1.3, 1.1, 0.9], "range_without_RPBE": [1.2, 1.0, 0.9]}}, "backward": {"rev-vdW-DF2_zero_point_change_to_the_top_eV": -0.03, "rev-vdW-DF2_prefactor_over_the_top_at_300_°C_per_s": "1.3e+13", "log10_rate_constant_per_s": {"rev-vdW-DF2": [2.8, 4.7, 6.0], "r²SCAN+rVV10": [2.8, 4.6, 5.9], "optB88-vdW": [2.8, 4.7, 6.0], "RPBE": [3.2, 5.0, 6.2], "range": [0.4, 0.4, 0.3], "range_without_RPBE": [0.0, 0.1, 0.1]}}}, "in_rev-vdW-DF2": {"apart": {"CH2N*": "C to 1 Ni; N to 3 Ni", "HCN*": "C to 3 Ni; N to 3 Ni", "H*": "H to 3 Ni"}, "along_the_path": {"before": {"eV_against_the_top_on_the_structures_mesh": -0.86, "parting_C1–H2_Å": 1.1, "bonded": "C to 1 Ni; N to 3 Ni"}, "top": {"eV_against_the_top_on_the_structures_mesh": 0.0, "parting_C1–H2_Å": 1.47, "bonded": "C to 2 Ni; H to 1 Ni; N to 3 Ni"}, "after": {"eV_against_the_top_on_the_structures_mesh": -0.92, "parting_C1–H2_Å": 2.73, "bonded": "C to 3 Ni; H to 3 Ni; N to 3 Ni"}}, "at_the_top": {"bonds_to_the_slab_Å": {"C1–Ni(s)": [2.0, 2.01], "H2–Ni(s)": [1.56], "N4–Ni(s)": [1.89, 1.91, 1.93]}, "own_bonds_Å": {"C1–H3": 1.1, "C1–N4": 1.34}, "bader_charge_e": -0.73, "bader_charges_e": {"C1": 0.26, "H2": -0.04, "H3": 0.1, "N4": -1.05}, "work_function_eV": {"clean": 5.33, "with_it": 4.93}, "d_band_centre_of_the_bonded_atoms_when_clean_eV": -1.46, "moment_of_the_cell_μB": {"clean": 41.45, "with_it": 40.05}, "largest_move_of_a_slab_atom_Å": 0.16, "wavenumbers_cm-1": "910i 158 284 338 394 470 626 814 1111 1207 1598 2987", "structure_Å": "C1 0.00 0.00 1.57; H2 -1.38 0.49 1.39; H3 -0.02 -0.46 2.57; N4 0.94 0.90 1.24; Ni(s) -1.34 -0.45 0.15; Ni(s) 1.12 -0.58 0.02; Ni(s) -0.16 1.79 -0.02; Ni(s) 2.32 1.66 0.16"}}, "run_times": ["a search for a fragment's poses with the learned potential PET-MAD (68 atoms): 211 s on 16 vCPUs (Intel Xeon).", "a search for a step's saddles with the learned potential PET-MAD (68 atoms): 495 s on 16 vCPUs (AMD EPYC).", "rev-vdW-DF2 search for a saddle and its ends in our DFT code, with the learned potential PET-MAD choosing the steps (68 atoms): 820 s on 16 vCPUs (AMD EPYC).", "rev-vdW-DF2 relaxation of a slab in our DFT code (64 atoms): 78 s on 16 vCPUs (AMD EPYC).", "rev-vdW-DF2 single point on a slab in our DFT code, with a search for lower electronic states, 3 runs (64 to 68 atoms): 132 to 168 s each on 16 vCPUs (AMD EPYC, Intel Xeon).", "r²SCAN+rVV10 single point on a slab in our DFT code, with a search for lower electronic states, 2 runs (64 to 68 atoms): 434 to 550 s each on 16 vCPUs (AMD EPYC, Intel Xeon).", "optB88-vdW single point on a slab in our DFT code, with a search for lower electronic states, 2 runs (64 to 68 atoms): 158 to 512 s each on 16 vCPUs (AMD EPYC, Intel Xeon).", "RPBE single point on a slab in our DFT code, with a search for lower electronic states, 2 runs (64 to 68 atoms): 316 to 376 s each on 16 vCPUs (Intel Xeon).", "searches for saddles and their ends with a learned potential, and not DFT (68 atoms): 20 s on one shared H100.", "rev-vdW-DF2 force constants of an adsorbate by finite differences in our DFT code (68 atoms): 452 s on 16 vCPUs (AMD EPYC)."]}